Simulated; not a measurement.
{"formula": "LiFeV(P2O7)2", "space_group": "P1", "property": "relaxed structure and formation energy", "method": {"name": "r²SCAN+U (U = 2.5 eV on Fe and 1 eV on V)", "program": "dft", "known_error": "On oxides and halides with a U in our tests, it missed measured formation enthalpies by 0.03 eV per atom and volumes by 1% on average. Its competing phases and elements may have used any of our builds. Put on one zero, their energies agreed within 0.13 meV per atom in nine of ten, but about one magnetic run in fifty ended in another state."}, "notes": ["A learned potential took the relaxation's first steps, and DFT finished it. No distortion of lower symmetry was looked for, except any that an order of spins or orbitals brings, so the crystal may be unstable against one.", "The hull is built from a list of measured and predicted phases of these elements, in the same method. Most of those were relaxed by a learned potential and then loosely by DFT, which in a few left the potential's cell as it was.", "The energies of the metals with a U, and of O₂, F₂ and Cl₂, each have a shift that is fitted to measured formation enthalpies.", "A label such as P1 counts that element's sites, in the structure's order.", "The formation energy is relative to bcc Li, Fe's fitted energy, V's fitted energy, black P (measured enthalpies usually start from red P or else from white P, which lies higher) and O₂'s fitted energy.", "In our tests on oxides, the gap in r²SCAN with a U missed measured ones by 0.5 eV on average, and was about as often too wide as too narrow.", "r²SCAN+U can choose the wrong magnetic order, or give one to a crystal that really has none."], "caution": "Some of these results are doubtful; see the notes after them.", "structure": {"cell": {"a": 4.823, "b": 6.932, "c": 8.025, "alpha": 90.17, "beta": 90.77, "gamma": 107.61}, "sites": [["Li", "1a", -0.0001, -0.0012, 0.0005], ["Fe", "1a", 0.049, 0.0563, 0.3695], ["V", "1a", 0.622, 0.6001, 0.8591], ["P", "1a", 0.0682, 0.4218, 0.083], ["P", "1a", 0.2332, 0.847, 0.6817], ["P", "1a", 0.4392, 0.811, 0.1863], ["P", "1a", 0.6234, 0.2375, 0.5898], ["O", "1a", 0.1138, 0.836, 0.5081], ["O", "1a", 0.229, 0.935, 0.176], ["O", "1a", 0.2521, 0.5789, 0.2168], ["O", "1a", 0.2599, 0.413, 0.9341], ["O", "1a", 0.4239, 0.7068, 0.7039], ["O", "1a", 0.4342, 0.2384, 0.439], ["O", "1a", 0.4384, 0.0704, 0.7213], ["O", "1a", 0.587, 0.8115, 0.0169], ["O", "1a", 0.6572, 0.8662, 0.326], ["O", "1a", 0.701, 0.4322, 0.6928], ["O", "1a", 0.8131, 0.4952, 0.0275], ["O", "1a", 0.8957, 0.1831, 0.5516], ["O", "1a", 0.9686, 0.2189, 0.1669], ["O", "1a", 1.0032, 0.8109, 0.8172]], "relaxed_in": "r²SCAN+U (U = 2.5 eV on Fe and 1 eV on V)", "before_relaxation": {"source": "a calculated one from the Materials Project", "space_group": "P1", "cell": {"a": 4.893, "b": 6.987, "c": 8.17, "alpha": 90.15, "beta": 90.81, "gamma": 106.93}, "sites": [["Li", "1a", 0, 0, 0], ["Fe", "1a", 0.0466, 0.0553, 0.3694], ["V", "1a", 0.6223, 0.5989, 0.8596], ["P", "1a", 0.0775, 0.4238, 0.0849], ["P", "1a", 0.2275, 0.8454, 0.6808], ["P", "1a", 0.4429, 0.8123, 0.1847], ["P", "1a", 0.6125, 0.2332, 0.5901], ["O", "1a", 0.1151, 0.8358, 0.5075], ["O", "1a", 0.2337, 0.9375, 0.1769], ["O", "1a", 0.2589, 0.5814, 0.2167], ["O", "1a", 0.2702, 0.4091, 0.9399], ["O", "1a", 0.412, 0.7014, 0.7054], ["O", "1a", 0.4204, 0.2386, 0.4435], ["O", "1a", 0.4324, 0.0667, 0.7214], ["O", "1a", 0.5857, 0.8121, 0.0155], ["O", "1a", 0.6633, 0.8652, 0.3205], ["O", "1a", 0.6945, 0.4265, 0.6929], ["O", "1a", 0.8268, 0.4985, 0.0256], ["O", "1a", 0.8796, 0.1761, 0.548], ["O", "1a", 0.9751, 0.2232, 0.1699], ["O", "1a", 0.9956, 0.8131, 0.8126]]}}, "values": {"formation_energy_eV_per_atom": -2.415, "energy_above_hull_meV_per_atom": 8, "band_gap_eV": 1.37, "gap_is_direct": false, "least_direct_gap_eV": 1.39, "density_g_per_cm3": 3.0, "volume_Å3_per_atom": 12.18, "magnetic_order": "ferromagnetic", "kind_of_order_is_decided_in_this_method": false, "net_moment_μB_per_formula_unit": 6.0, "dimensions_of_bonding": 3, "is_polar": true, "nearest_neighbours_Å": {"P–O": 1.49, "V–O": 1.85, "Li–O": 1.91, "Fe–O": 1.97}, "neighbours": {"Li": "4 O at 1.91 to 2.07 Å [LiO₄, with angles of 81 to 171°]", "Fe": "6 O at 1.97 to 2.08 Å [FeO₆ octahedron, angles 79 to 101°]", "V": "6 O at 1.85 to 2.01 Å [VO₆ octahedron, angles 81 to 97°]", "P1, P2, P3 and P4": "4 O at 1.49 to 1.63 Å", "O1, O6, O9 and O12": "1 P at 1.49 to 1.51 Å and 1 Fe at 1.97 to 1.99 Å (P–O–Fe 129 to 138°)", "O2 and O13": "1 P at 1.51 to 1.52 Å, 1 Li at 1.91 to 2.07 Å and 1 Fe at 2.08 Å", "O3 and O7": "2 P at 1.58 to 1.63 Å (127 to 128° apart)", "O4, O5, O10 and O11": "1 P at 1.52 to 1.54 Å and 1 V at 1.85 to 1.94 Å (P–O–V 131 to 152°)", "O8 and O14": "1 P at 1.53 to 1.54 Å, 1 V at 1.98 to 2.01 Å and 1 Li at 1.97 to 2.03 Å"}, "shortest_distances_of_other_pairs_Å": {"Li–Fe": 2.98, "Li–V": 3.02}, "lowest_mixture_of_other_formulas": [{"formula": "LiFeP2O7", "space_group": "P2_1", "share_of_atoms": 0.524, "formation_energy_eV_per_atom": -2.387, "structure_is_from": "the Materials Project"}, {"formula": "VP2O7", "space_group": "P-1", "share_of_atoms": 0.476, "formation_energy_eV_per_atom": -2.462, "structure_is_from": "Alexandria"}], "energy_above_that_mixture_meV_per_atom": 8}, "notes_on_the_results": {"notes": ["Another state ties with parallel spins, which are shown by convention.", "Through its 4 O, Li shares edges with 1 Fe and 1 V, and corners with 4 P. Through its 6 O, Fe shares an edge with 1 Li, and corners with 6 P. Through its 6 O, V shares an edge with 1 Li, and corners with 6 P. Through their 4 O, P1 and P2 each share corners with 1 Li, 1 Fe, 2 V and 1 P (P–O–P 127 to 128°). Through its 4 O, P3 shares corners with 2 Li, 2 Fe, 1 V and 1 P (P–O–P 127°). Through its 4 O, P4 shares corners with 2 Fe, 1 V and 1 P (P–O–P 128°).", "Another structure of this formula, one from the Materials Project in space group P1 too, lies 1 meV per atom below the crystal, which counts as a tie, and has nearly the same volume.", "The magnetic order is undecided, since the lowest states are too close to rank with confidence.", "The gap depends on the order: in r²SCAN+U and on the same k-points, another state, with opposed spins and no net moment, has a gap that is 0.18 eV wider.", "Occupations of the d shells' natural orbitals, out of 1 for each spin, with U = 2.5 eV on Fe and 1 eV on V: Fe, majority 1.00, 0.99 × 4 and minority 0.23, 0.21, 0.10, 0.08, 0.07; V, majority 0.99, 0.33, 0.27, 0.23, 0.22 and minority 0.29, 0.26, 0.18, 0.17, 0.10.", "The electrons with a U may settle in several states, and this is the lowest that a search found in this cell.", "The band gap is indirect, from the zone-boundary point k = (0, 0, 0.5) to the zone-boundary point k = (0, 0.5, 0). Both edges of the gap belong to the majority spin. The least direct gap within one spin lies at the zone-boundary point k = (0, 0, 0.5). Here k is in the reciprocal axes of the conventional cell."]}, "run_times": {"relaxation_and_ground_state": ["The learned potential PET-OMat, first guess at the structure, which DFT may not use (21 atoms): 16 s on 4 vCPUs (AMD EPYC).", "r²SCAN+U single point, 26 runs (spin-polarised): from 12 s (21 atoms, 48 k-points, light settings) to 93 s (42 atoms, 80 k-points) on 16 vCPUs, summing to 11 min.", "r²SCAN+U single point, 3 runs (21 atoms, light settings): from 18 s to 24 s (both of those: 24 k-points, spin-polarised) on 4 vCPUs (Intel Xeon), summing to 65 s.", "r²SCAN+U search for the lowest filling of the orbitals, 2 runs (21 atoms, 12 k-points, spin-polarised, light settings): 35 to 89 s each on 4 vCPUs.", "r²SCAN+U relaxation (21 atoms, 48 k-points, spin-polarised, 7 steps): 35 s on 16 vCPUs (AMD EPYC).", "r²SCAN+U single point with band energies, 2 runs (21 atoms, 160 k-points, spin-polarised): 57 s (bands at 91 k-points) and 82 s (bands at 155 k-points) on 16 vCPUs.", "Together these used 3.9 vCPU-hours."]}}